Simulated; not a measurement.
{"formula": "RbTaO3", "space_group": "C2/m", "property": "electronic permittivity and Born charges", "method": {"name": "HSE06 perturbation theory, with the ions held, on the structure from r²SCAN", "program": "dft", "known_error": "In our tests of HSE06 on 19 crystals without moments, the electronic permittivity was typically 2% from the measured one, and at worst 35% too low."}, "notes": ["The indices and the reflectance, at normal incidence, hold well below the gap and above the vibrations, and the polarisability is by Clausius and Mossotti's relation. A single permittivity is a mean over directions, and the single index and the reflectance follow from the mean electronic permittivity. The principal indices are listed lowest first, and the birefringence is their spread.", "Tensors have x along a and y in the plane of a and b, and a Born tensor is that of the atom at its site's listed position, with a row for each direction of the field. An element's sites are numbered in the structure's order.", "The structure's stability wasn't tested in HSE06.", "The values leave out spin–orbit coupling.", "The remaining notes are on the crystal's structure and ground state.", "In a wide-gap oxide of Ti, V, Nb, Ta, Mo or W, the gap in r²SCAN is typically 0 to 15% below the measured edge of absorption, by our tests."], "values": {"electronic_permittivity": 3.31, "refractive_index": 1.82, "principal_refractive_indices": [1.736, 1.853, 1.864], "birefringence": 0.128, "reflectance_below_the_gap": 0.084, "electronic_polarisability_Å3_per_formula_unit": 8.65, "electronic_permittivity_tensor": [[3.43, 0, 0.05], [0, 3.47, 0], [0.05, 0, 3.02]], "born_charges_e": [{"site": "Rb1", "mean": 1.33, "tensor": [[1.15, 0, -0.16], [0, 1.14, 0], [-0.09, 0, 1.7]]}, {"site": "Rb2", "mean": 1.29, "tensor": [[1.21, 0, -0.09], [0, 1.31, 0], [-0.09, 0, 1.34]]}, {"site": "Ta1", "mean": 6.02, "tensor": [[6.4, 0, 0.9], [0, 7.35, 0], [0.21, 0, 4.29]]}, {"site": "Ta2", "mean": 5.92, "tensor": [[7.05, 0, -0.12], [0, 6.35, 0], [0.35, 0, 4.37]]}, {"site": "O1", "mean": -2.4, "tensor": [[-2.56, 0, -0.26], [0, -3.23, 0], [-0.11, 0, -1.4]]}, {"site": "O2", "mean": -2.06, "tensor": [[-1.48, 0, -0.75], [0, -1.25, 0], [-0.75, 0, -3.44]]}, {"site": "O3", "mean": -2.67, "tensor": [[-3.07, -1.86, 1.21], [-1.99, -3.5, 1.45], [0.77, 0.87, -1.45]]}, {"site": "O4", "mean": -2.38, "tensor": [[-2.81, 1.16, -0.98], [1.07, -2.34, 0.23], [-0.53, 0.09, -1.99]]}]}, "structure": {"cell": {"a": 9.614, "b": 8.52, "c": 8.169, "beta": 95.06}, "sites": [["Rb", "4g", 0, 0.234, 0], ["Rb", "4i", 0.3382, 0, 0.2608], ["Ta", "4h", 0, 0.1894, 0.5], ["Ta", "4i", 0.2604, 0, 0.6959], ["O", "4i", 0.1227, 0, 0.448], ["O", "4i", 0.3315, 0, 0.909], ["O", "8j", 0.1135, 0.34, 0.3977], ["O", "8j", 0.1197, 0.1672, 0.7111]], "relaxed_in": "r²SCAN", "starting_structure": "a measured one from the Crystallography Open Database"}, "ground_state": {"method": "r²SCAN", "program": "dft", "energy_above_hull_meV_per_atom": 0, "magnetic_order": "none"}, "run_times": {"this_property": ["HSE06 single point (20 atoms, 8 k-points): 11 s on 16 vCPUs (AMD EPYC).", "HSE06 DFPT permittivity and Born charges with their ground state (20 atoms, 8 k-points, further k-points of its own for the field's response): 58 s on 16 vCPUs (AMD EPYC).", "Together these used 18 vCPU-minutes."]}}